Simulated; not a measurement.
{"formula": "CuSn(PO4)2", "space_group": "P2_1/m", "property": "relaxed structure and formation energy", "method": {"name": "r²SCAN+U (U = 3 eV on Cu)", "program": "dft", "known_error": "On oxides, oxysalts and halides of mono- and divalent Cu in our tests, each left out of the fit of its elements' energies, it missed measured formation enthalpies by 0.02 eV per atom on average. Its competing phases and elements may have used one too. Put on one zero, their energies agreed within 0.13 meV per atom in nine of ten, but about one magnetic run in fifty ended in another state."}, "notes": ["The values with spin–orbit coupling rest on a further run, with no atom moved and the spins started along c. All the others leave it out.", "The hull is built from a list of measured and predicted phases of these elements, in the same method. Most of those were relaxed by a learned potential and then loosely by DFT, which in a few left the potential's cell as it was.", "The energies of the metals with a U, and of O₂, F₂ and Cl₂, each have a shift that is fitted to measured formation enthalpies.", "A label such as P1 counts that element's sites, in the structure's order.", "The formation energy is relative to Cu's fitted energy, grey Sn, black P (measured enthalpies usually start from red P or else from white P, which lies higher) and O₂'s fitted energy.", "Our list of phases has no other structure of this formula, so none was compared.", "Its gap is called direct or indirect in the zone of the magnetic cell, which is twice as large as the crystal's primitive cell and folds its bands.", "In our tests on ten oxides and oxychlorides of divalent Cu, the gap in r²SCAN with a U missed measured ones by 0.4 eV on average, and was from 1.0 too narrow to 0.4 too wide.", "r²SCAN+U can choose the wrong magnetic order, or give one to a crystal that really has none."], "caution": "Some of these results are doubtful; see the notes after them.", "structure": {"cell": {"a": 4.897, "b": 5.967, "c": 9.821, "beta": 92.48}, "sites": [["Cu", "2e", 0.1136, 0.25, 0.2112], ["Sn", "2e", 0.4346, 0.25, 0.7186], ["P", "2e", 0.616, 0.25, 0.4061], ["P", "2e", 0.8877, 0.25, 0.909], ["O", "2e", 0.1899, 0.25, 0.8771], ["O", "2e", 0.3091, 0.25, 0.3809], ["O", "2e", 0.6829, 0.25, 0.5607], ["O", "2e", 0.8579, 0.25, 0.0605], ["O", "4f", 0.2732, 0.5535, 0.1647], ["O", "4f", 0.2456, 0.543, 0.6588]], "relaxed_in": "r²SCAN+U (U = 3 eV on Cu)", "before_relaxation": {"source": "a calculated one from the Materials Project", "space_group": "P2_1/m", "cell": {"a": 4.957, "b": 6.095, "c": 10.056, "beta": 91.91}, "sites": [["Cu", "2e", 0.1033, 0.25, 0.2072], ["Sn", "2e", 0.4618, 0.25, 0.718], ["P", "2e", 0.5894, 0.25, 0.3982], ["P", "2e", 0.917, 0.25, 0.9047], ["O", "2e", 0.2213, 0.25, 0.8797], ["O", "2e", 0.2826, 0.25, 0.3797], ["O", "2e", 0.6745, 0.25, 0.5488], ["O", "2e", 0.8661, 0.25, 0.0524], ["O", "4f", 0.2392, 0.5567, 0.1713], ["O", "4f", 0.2756, 0.5458, 0.6685]]}}, "values": {"formation_energy_eV_per_atom": -2.076, "energy_above_hull_meV_per_atom": 28, "band_gap_eV": 2.7, "gap_is_direct": false, "least_direct_gap_eV": 2.71, "density_g_per_cm3": 4.31, "volume_Å3_per_atom": 11.94, "magnetic_order": "antiferromagnetic", "kind_of_order_is_decided_in_this_method": true, "net_moment_μB_per_formula_unit": 0.0, "formation_energy_with_spin_orbit_eV_per_atom": -2.074, "band_gap_with_spin_orbit_eV": 2.69, "dimensions_of_bonding": 3, "is_polar": false, "nearest_neighbours_Å": {"P–O": 1.5, "Cu–O": 1.89, "Sn–O": 2.01}, "neighbours": {"Cu": "6 O (4 at 1.89 to 2.03 and 2 at 2.54 Å)", "Sn": "6 O (2 at 2.01, 2 at 2.05 and 2 at 2.14 Å) [SnO₆ octahedron, angles 66 to 117°]", "P1 and P2": "4 O at 1.50 to 1.57 Å", "O1 and O3": "1 P at 1.53 to 1.54 Å and 1 Sn at 2.01 Å (P–O–Sn 131 to 141°)", "O2 and O4": "1 P at 1.50 to 1.51 Å and 1 Cu at 1.89 to 1.90 Å (P–O–Cu 127 to 133°)", "O5": "1 P at 1.57 Å, 1 Cu at 2.03 Å and 1 Sn at 2.14 Å", "O6": "1 P at 1.56 Å, 1 Sn at 2.05 Å (P–O–Sn 126°) and 1 Cu at 2.54 Å"}, "shortest_distances_of_other_pairs_Å": {"Cu–Sn": 3.76}, "lowest_mixture_of_other_formulas": [{"formula": "SnP2O7", "space_group": "P-1", "share_of_atoms": 0.556, "formation_energy_eV_per_atom": -2.341, "structure_is_from": "the Materials Project"}, {"formula": "Cu3(PO4)2", "space_group": "P-1", "share_of_atoms": 0.361, "formation_energy_eV_per_atom": -1.772, "structure_is_from": "the Materials Project"}, {"formula": "SnO2", "space_group": "P4_2/mnm", "share_of_atoms": 0.083, "formation_energy_eV_per_atom": -1.968, "structure_is_from": "the Materials Project"}], "energy_above_that_mixture_meV_per_atom": 28}, "notes_on_the_results": {"notes": ["DFT reaches this structure both by itself and after a learned potential has taken the relaxation's first steps. No distortion of lower symmetry was looked for, except any that an order of spins or orbitals brings, so the crystal may be unstable against one.", "Through its 6 O, Cu shares an edge with 1 P, and corners with 4 Sn and 4 P. Through its 6 O, Sn shares an edge with 1 P, and corners with 4 Cu and 4 P. Through its 4 O, P1 shares an edge with 1 Cu, and corners with 1 Cu and 3 Sn. Through its 4 O, P2 shares an edge with 1 Sn, and corners with 3 Cu and 1 Sn.", "Occupations of the d shells' natural orbitals, out of 1 for each spin, with U = 3 eV on Cu: Cu, majority 1.00 × 3, 0.99 × 2 and minority 1.00 × 3, 0.99, 0.26.", "The electrons with a U may settle in several states, and this is the lowest that a search found in this cell."]}, "run_times": {"relaxation_and_ground_state": ["The learned potential PET-MAD, first guess at the structure, which DFT may not use (24 atoms): 15 s on 4 vCPUs (AMD EPYC).", "r²SCAN+U single point, 8 runs (24 atoms): from 10 s (36 k-points, light settings) to 31 s (36 k-points, spin-polarised, light settings) on 4 vCPUs (AMD EPYC), summing to 3.0 min.", "r²SCAN+U single point, 16 runs (spin-polarised): from 10 s (24 atoms, 36 k-points) to 44 s (48 atoms, 64 k-points) on 16 vCPUs (AMD EPYC), summing to 4.7 min.", "r²SCAN+U search for the lowest filling of the orbitals, 2 runs (24 atoms, 12 k-points, spin-polarised, light settings): 50 to 52 s each on 4 vCPUs (AMD EPYC).", "r²SCAN+U search for the lowest filling of the orbitals (48 atoms, 6 k-points, spin-polarised, light settings): 17 s on 16 vCPUs (AMD EPYC).", "r²SCAN+U relaxation, 2 runs (24 atoms, spin-polarised, 7 steps): 19 s (24 k-points) and 26 s (36 k-points) on 16 vCPUs (AMD EPYC).", "r²SCAN+U single point with band energies, 3 runs (48 atoms, spin-polarised): from 27 s (12 k-points, bands at 16 k-points) to 2.3 min (64 k-points, bands at 103 k-points) on 16 vCPUs (AMD EPYC), summing to 4.2 min.", "r²SCAN+U+SOC single point with band energies (48 atoms, 12 k-points, bands at 16 k-points): 11 min on 16 vCPUs (AMD EPYC).", "Together these used 5.9 vCPU-hours."]}}